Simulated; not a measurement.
{"film": "amorphous In–Zn oxide (In:Zn = 1:5)", "defect": "one H in an oxygen vacancy", "series": "Single H atoms in oxygen vacancies in amorphous In–Zn oxide (In:Zn = 1:5), from site to site", "method": "Plane-wave PAW DFT in our DFT code, at the one k-point (¼, ¼, ¼) and at the film's own fixed lattice. r²SCAN found the structures, with the middle of a smooth cutoff at 330 eV in the searches and then at 540 eV. HSE06, DD-PBE0 and HISS are single points at those structures, at 510 eV. DD-PBE0 has 1/ε∞ = 0.253 of exact exchange, by the film's calculated ε∞, and HISS is a double range-separated hybrid. An even number of electrons was relaxed without spin, and then tested for a lower magnetic state in r²SCAN, but in the hybrids only at saddles with a narrow gap. \"HSE06, relaxed\" is no single point, but has each structure converged again in HSE06. At each charge DFT relaxed starting structures about the site, and for a full shell that stayed there a learned potential proposed more. The lowest form at the site was taken, which needn't be the lowest in the cell. Where hops were searched, it then settled, step by step, into any lower minimum that it reaches with its electrons kept, either over less than 0.2 eV or, if that minimum is no hop away, by a way no higher than its lowest hop. Values are for the settled form unless they say otherwise. Only forms with the H on metal were searched, and a hydroxyl beside trapped electrons may lie lower. Further electrons count as the defect's if a metal within 4.2 Å of the H has a good share of them, so their trap may be a new bond beside it. Some starts at −1 moved metals or an O by 1 to 3 Å to make room for one, and how fast such a form arises is unknown. The learned potential followed up only the first round of those starts, and only where that gave a new or lower form. A formation energy has the Fermi level at the conduction edge, counts O from ½O₂ and H from ½H₂ at rest, and has Kumagai and Oba's correction for a charge's images. A level (q/q′) is the Fermi level at which those charges tie. Levels are counted from the same method's conduction edge in the perfect cell, with its atoms at rest, so a negative one is in the gap and a positive one in the band. That edge is at Γ, from a 2×2×2 mesh. Electrons that spread over more than a quarter of the atoms are the band's, and give no value. Atoms' shares and charges, lengths and harmonic wavenumbers are r²SCAN's. A free energy adds the ideal gas and three modes for each atom that comes or goes, and no other change in the film's vibrations or edges. To see whether the glass itself had relaxed, each full shell's form was undone, with any missing O put back in the best of up to 25 holes. A form one hop away wasn't, and may include such a gain. It's the end of one of the lowest few hops, and others may end lower. In, Ga and Zn count as bonded to O within 2.65, 2.35 and 2.5 Å, and to H within 2.45, 2.2 and 2.25. A bond to O is broken or made if it passes that by 0.15 Å on both sides. Coordinates are in Å from the O, the vacant site, the H or the middle of two H.", "film's_making": "The film is modelled by 6 cubic, periodic and stoichiometric cells of 150 atoms, with no surface and no hydrogen of their own. A learned potential cooled each from a melt, at 30 K/ps from 1,900 to 700 K, at no pressure. Most compositions were cooled more slowly, but those like this one then tend to crystallise. 2 more of this film's cells were dropped for beginning to crystallise. r²SCAN relaxed the cells to zero pressure, though a cube keeps a shear stress of about 1 GPa, and aged them: it put a vacancy (neutral, and +2) or a proton at each O, or a hydride beside each metal atom, relaxed, undid that and relaxed again, and kept any form that was over 0.04 eV lower with no O–O or metal–metal bond. A wider search can still find lower ones. A sputtered or ALD film isn't made so, and its structure may differ.", "known_errors": "At 34 sites r²SCAN's search was repeated with twice the effort and another seed. Of their 60 forms, 49 kept their energy within 0.05 eV. Seven came out lower, by up to 0.4 eV (about 30% of r²SCAN's gap), and four higher, by up to 0.75. Forms in five compositions were relaxed again in cells eight times as large, in r²SCAN at the lower cutoff and with no new search. Some bare vacancies then gave their electrons to the band, and fell by 0.4 to 1.5 eV (30% of r²SCAN's gap or more), so the small cell can hold forms that a film wouldn't. They were all three neutral ones whose filled level lay within 0.3 eV of the conduction edge, three of 13 from there to 0.7, and seven of nine at +1 within 0.6, but none of 13 deeper forms. With electrons kept at the defect, 39 levels moved by 0.05 eV (root mean square; 4% of that gap), and 81 formation energies by 0.06, but 20 others, in which more than five atoms move over 0.5 Å, by 0.18 (15%). At the same structures, 16 r²SCAN levels differed in VASP by 0.04 eV, and 40 formation energies by 0.07 (root mean squares; 3 and 5% of the gap). From each method's conduction edge, 29 levels lay on average 0.57 eV higher in r²SCAN than in the RPA with G₀W₀'s edge, and 0.40 higher in HSE06 (19 and 14% of G₀W₀'s gap). DD-PBE0's and HISS's differed from the RPA's by 2 and 5% of it (root mean squares), though their gaps are 17% wider. Those tests were made before starts that rearrange the film were added at −1. With about twice the starts, that form's energy then stayed within 0.05 eV at 11 of 16 sites, fell at two, by up to 0.7 eV (about half of r²SCAN's gap), and rose at three, by up to 0.5. In cells eight times as large, 20 forms with two electrons trapped beside one H were relaxed again too. Five of the nine whose filled level lay over r²SCAN's conduction edge or within 0.3 eV of it gave them to the band, but none of 11 deeper ones. With their electrons kept, their levels moved by 0.05 eV (root mean square; 3% of r²SCAN's gap). ", "lab_check": "We found no measured thermodynamic level or formation energy of this defect in an amorphous film, so those and their trends with composition are unchecked. In crystalline ZnO, r²SCAN makes H on an O site a shallow donor, as is observed. Five of hydrogen's harmonic wavenumbers in crystalline ZnO and In₂O₃ were 5.3% from measured ones in r²SCAN (root mean square, with the stretches' anharmonicity taken out), which just misses our bar of 5%. This defect's two were 8% low and 5% high. HSE06's gap of amorphous InGaZnO₄ is 21% under measured ones, and DD-PBE0's and HISS's are 8 to 9% over.", "cell": {"atoms": "In12 Zn60 O78", "side_Å": 12.22, "film's_density_g/cm³": 5.92}, "site": "cell 6, site 120 (Zn4), an O that was chosen at random, apart from its cell's others", "that_O_in_the_perfect_film": {"its_metals_(and_how_many_O_each_has)": "Zn at 1.96 Å (4 O), Zn at 1.99 Å (4 O), Zn at 2.01 Å (4 O), Zn at 2.09 Å (4 O)", "Bader_charge_e": -1.29, "electron's_potential_energy_over_the_mean_at_O_eV": 0.04, "atoms_within_3.5_Å_xyz": "O 0.00 0.00 0.00; Zn -0.78 1.77 -0.29; Zn 1.95 0.19 -0.34; Zn 0.17 0.02 2.01; Zn -0.69 -0.28 -1.95; Zn -1.86 -1.54 0.81; O -2.44 -0.74 -0.95; O 2.14 1.71 0.85; O 1.79 -0.06 -2.34; O -0.86 1.70 -2.35; O -1.69 -0.48 2.54; O 1.72 -1.13 2.43; O -0.50 -2.90 1.31; O 2.77 -1.65 -0.32; O -2.58 1.93 0.50; In 1.59 -2.75 0.97; O 0.24 1.69 3.04"}, "cell's_gap_eV": {"r²SCAN": 0.99, "HSE06": 2.12, "DD-PBE0": 2.84, "HISS": 3.03, "HSE06, relaxed": 2.14}, "calculated_static_permittivity_in_the_correction": 12.1, "charges": [{"charge": "+1", "starting_structures": "27", "hydrogen_is": "H on metal", "hydrogen": [{"nearest_O_Å": 2.568, "its_metals": "Zn at 1.67 Å (3 O), Zn at 1.69 Å (3 O)", "Bader_charge_e": -0.43}], "from_the_chosen_site_Å": 0.47, "film's_change": {"furthest_move": "O by 0.56 Å", "move_over_0.5_Å": "2 O and 1 Zn", "bonds_broken": "1 In–O and 2 Zn–O", "bonds_made": "2 Zn–O"}, "atoms_within_3.5_Å_xyz": "H 0.00 0.00 0.00; Zn -0.90 1.29 -0.57; Zn 0.21 -0.22 1.66; Zn 2.31 -0.22 -0.55; Zn -0.46 -0.67 -2.33; O -1.91 -1.28 -1.15; O 2.19 1.26 0.66; O 1.54 -0.39 -2.34; Zn -1.87 -2.04 0.68; O -1.58 -0.86 2.33; O 1.76 -1.46 1.98; O -0.89 1.31 -2.59; O -2.68 1.47 0.24; O 0.27 1.31 2.85; O -0.42 3.20 -0.17; Zn 1.57 3.01 0.23", "H's_wavenumbers_cm⁻¹": [1493, 1021, 686], "formation_energy_eV": {"r²SCAN": 2.55, "HSE06": 2.59, "DD-PBE0": 2.9, "HISS": 3.11, "HSE06, relaxed": 2.59}, "of_which_the_images'_correction_in_r²SCAN_eV": 0.13, "to_add_for_a_free_energy_eV": {"for its H, against 0.05 bar of H₂": {"100 °C": 0.31}, "note": "Those two gases can't be in equilibrium together. In H₂, water sets a far lower potential for O, which wasn't calculated."}}, {"charge": "0", "starting_structures": "8, of which 6 gave electrons to the conduction band", "hydrogen_is": "H on metal", "hydrogen": [{"nearest_O_Å": 2.612, "its_metals": "Zn at 1.71 Å (3 O), Zn at 1.73 Å (4 O)", "Bader_charge_e": -0.44}], "trapped_electrons": {"of_the_highest_filled_level": "Zn with 3 O has 19% (and gains 0.28 e), Zn with 3 O has 14% (and gains 0.21 e)", "closest_of_those_metals": "Zn–Zn at 2.91 Å, against 3.04 in the perfect film"}, "from_the_chosen_site_Å": 2.12, "film's_change": {"furthest_move": "Zn by 0.83 Å", "move_over_0.5_Å": "1 Zn", "bonds_broken": "1 Zn–O", "bonds_made": "1 In–O"}, "trapped_electrons'_Kohn–Sham_level_eV": {"r²SCAN": 0.23, "HSE06": -0.21, "DD-PBE0": -0.87, "HISS": -0.67, "HSE06, relaxed": -0.29}, "formation_energy_eV": {"r²SCAN": 4.52, "HSE06": 4.51, "DD-PBE0": 4.53, "HISS": 4.91, "HSE06, relaxed": 4.51}}, {"charge": "−1", "starting_structures": "73, of which 48 gave electrons to the conduction band, 2 trapped their charge elsewhere in the film and 2 went to another place or bonding", "hydrogen_is": "H on metal", "hydrogen": [{"nearest_O_Å": 2.498, "its_metals": "Zn at 1.61 Å (3 O), Zn at 1.68 Å (3 O), Zn at 2.13 Å (5 O)", "Bader_charge_e": -0.45}], "trapped_electrons": {"of_the_highest_filled_level": "In with 4 O has 16% (and gains 0.61 e), Zn with 3 O has 16% (and gains 0.39 e)", "closest_of_those_metals": "In–Zn at 2.55 Å, against 2.90 in the perfect film"}, "from_the_chosen_site_Å": 1.11, "film's_change": {"furthest_move": "O by 2.28 Å", "move_over_0.5_Å": "7 O and 1 Zn", "bonds_broken": "2 In–O and 5 Zn–O", "bonds_made": "10 Zn–O"}, "atoms_within_3.5_Å_xyz": "H 0.00 0.00 0.00; Zn -0.78 1.00 -0.99; Zn 0.05 -0.73 1.51; Zn 1.68 -1.09 -0.70; O 2.18 0.82 -0.91; O 0.09 -2.38 -0.87; O 0.41 0.84 2.60; O -2.60 0.99 -0.13; O 1.75 -1.64 1.42; O -1.72 -1.49 1.84; Zn -1.66 -2.44 -0.01; Zn -0.58 -1.43 -2.52; O -0.39 2.89 -0.51; O -0.87 0.57 -2.88; Zn 1.64 2.58 -0.35; Zn -2.87 0.15 1.60; O -2.52 -1.56 -1.60", "H's_wavenumbers_cm⁻¹": [1854, 865, 558], "trapped_electrons'_Kohn–Sham_level_eV": {"r²SCAN": 0.05, "HSE06": -0.56, "DD-PBE0": -1.24, "HISS": -1.07, "HSE06, relaxed": -0.61}, "formation_energy_eV": {"r²SCAN": 4.65, "HSE06": 4.29, "DD-PBE0": 4.0, "HISS": 4.42, "HSE06, relaxed": 4.27}, "of_which_the_images'_correction_in_r²SCAN_eV": 0.12, "to_add_for_a_free_energy_eV": {"note": "Those two gases can't be in equilibrium together. In H₂, water sets a far lower potential for O, which wasn't calculated."}}], "level_(+1/−1)_from_the_conduction_edge_eV": {"r²SCAN": 1.05, "HSE06": 0.85, "DD-PBE0": 0.55, "HISS": 0.66, "HSE06, relaxed": 0.84}, "stable_charge_at_the_conduction_edge,_before_any_hop": {"r²SCAN": "+1", "HSE06": "+1", "DD-PBE0": "+1", "HISS": "+1", "HSE06, relaxed": "+1"}, "those_methods_agree_on_it": true, "formation_energy_of_this_site's_vacancy_with_no_H,_before_any_settling_elsewhere,_by_charge_eV": {"+2": {"r²SCAN": 2.62, "HSE06": 2.78, "DD-PBE0": 3.42, "HISS": 3.78, "HSE06, relaxed": 2.78}, "0": {"r²SCAN": 3.54, "HSE06": 3.37, "DD-PBE0": 3.39, "HISS": 3.81, "HSE06, relaxed": 3.36}}, "energy_of_filling_it_from_H₂,_for_each_H,_with_electrons_at_the_conduction_edge_eV": {"from charge 0 to +1": {"r²SCAN": -0.99, "HSE06": -0.79, "DD-PBE0": -0.49, "HISS": -0.7, "HSE06, relaxed": -0.77}, "from charge +2 to +1": {"r²SCAN": -0.07, "HSE06": -0.19, "DD-PBE0": -0.52, "HISS": -0.67, "HSE06, relaxed": -0.19}}, "notes": ["At charge 0, in r²SCAN, HSE06 and relaxed HSE06, the highest filled level lies over the conduction edge or within 0.6 eV of it, so in a larger cell the band may take its electrons.", "At charge −1, in r²SCAN, the highest filled level lies over the conduction edge or within 0.3 eV of it, so in a larger cell the band may take its electrons.", "At charge −1, a start in which the vacancy or its H went to another place or bonding lay 0.2 eV lower in the search."], "note_on_the_runs": "A run of rough relaxations has up to four, with the time of all and the steps of the longest.", "run_times": ["rough r²SCAN relaxations of a search, in our DFT code, 15 runs (150 atoms): 28 to 279 s each on 8 vCPUs (AMD EPYC).", "relaxations with a learned potential, and not DFT, 2 runs (150 atoms): 4 to 6 s each on one shared H100.", "rough r²SCAN relaxations of a search, in our DFT code, 30 runs (150 atoms): 102 to 1,134 s each on 4 vCPUs (AMD EPYC, Intel Xeon).", "r²SCAN relaxation and single point, in our DFT code, 4 runs (150 atoms): 113 to 253 s each on 8 vCPUs (AMD EPYC).", "single points in HSE06, DD-PBE0, HISS, with the search for lower states, in our DFT code, 3 runs (150 atoms): 505 to 923 s each on 16 vCPUs (AMD EPYC, Intel Xeon).", "HSE06 relaxation and single point, in our DFT code, 3 runs (150 atoms): 268 to 882 s each on 16 vCPUs (AMD EPYC, Intel Xeon).", "r²SCAN force constants by finite differences, in our DFT code, 3 runs (150 atoms): 145 to 204 s each on 8 vCPUs (AMD EPYC, Intel Xeon).", "single points in HSE06, DD-PBE0, HISS, with the search for lower states, in our DFT code (150 atoms): 115 s on one H100.", "HSE06 relaxation and single point, in our DFT code (150 atoms): 49 s on one H100.", "the molecule O₂ in each method, in our DFT code (2 atoms): 44 s on one H200.", "the molecule H₂ in each method, in our DFT code (2 atoms): 64 s on one H200.", "single points in r²SCAN, HSE06, DD-PBE0, HISS, with the search for lower states, in our DFT code (150 atoms): 3,629 s on 16 vCPUs (AMD EPYC).", "single points in HSE06, with the search for lower states, in our DFT code (150 atoms): 1,256 s on 16 vCPUs (AMD EPYC)."]}